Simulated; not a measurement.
{"formula": "Sr3SbN", "space_group": "P6_3/mmc", "property": "spin–orbit splittings at the band edges", "method": {"name": "r²SCAN with spin–orbit coupling", "program": "dft", "known_error": "In our tests on 11 semiconductors with no atom heavier than tellurium, r²SCAN's split-off energies were typically 5% under the measured ones (in Carrier and Wei, arXiv:cond-mat/0403409), while its gaps are usually too narrow, and its spin splittings have had only one test against measurement (Sakano et al., arXiv:1205.3005)."}, "notes": ["The bands, and so the gap, were made self-consistent with spin–orbit coupling, with no atom moved.", "The crystal has an inversion, which with time reversal keeps every level twofold, so no band's spins are split.", "The remaining notes are on the crystal's structure and ground state.", "Without spin–orbit coupling, a narrow gap in r²SCAN+rVV10 of a compound of Sb, Te, Hg or Tl can be too wide as well as too narrow."], "caution": "Some of these results are doubtful; see the notes after them.", "values": {"r²SCAN_gap_without_the_coupling_eV": 1.22, "r²SCAN_gap_with_the_coupling_eV": 1.19, "valence_top_at": "Γ", "conduction_bottom_at": "M", "valence_spin_splitting_meV": 0, "valence_spin_splitting_coefficient_α_eV_Å": 0, "conduction_spin_splitting_meV": 0, "conduction_spin_splitting_coefficient_α_eV_Å": 0}, "measured": ["Measured on Sr3SbN (Pm-3m): band gap 1.15 eV (powder, diffuse reflectance).", "Measured on Sr3SbN (Pm-3m): optical gap 1.15 eV (at an unstated temperature, by diffuse reflectance, on a powder)."], "structure": {"cell": {"a": 7.191, "c": 6.295}, "sites": [["Sr", "6h", 0.8439, 0.6878, 0.25], ["Sb", "2c", "1/3", "2/3", 0.25], ["N", "2a", 0, 0, 0]], "relaxed_in": "r²SCAN+rVV10", "starting_structure": "a calculated one from the Alexandria database"}, "ground_state": {"method": "r²SCAN+rVV10", "program": "dft", "energy_above_hull_meV_per_atom": 28, "magnetic_order": "none"}, "notes_on_the_results": {"notes": ["Without the coupling, the valence edge at Γ has three levels within 470 meV. With it, the second pair of levels there lies 355 meV lower than the first, and the third 657 meV lower. The closest fit to one threefold level has a split-off energy of 361 meV. That doesn't count as a value, since levels so far apart may be unrelated, and fit by chance.", "Without the coupling, the conduction edge isn't a threefold level that lies clear of the other bands, so it gets no split-off energy.", "The remaining notes are on the crystal's structure and ground state.", "The crystal lies 28 meV per atom above another structure of this formula, one from the Materials Project in space group Pm-3m."]}, "run_times": {"this_property": ["r²SCAN single point, 2 runs (10 atoms): 8 s (4×4×4 k-mesh) and 13 s (162 k-points) on 4 vCPUs (AMD EPYC).", "r²SCAN single point with band energies, 2 runs (10 atoms, 4×4×4 k-mesh): 9 s (bands at 8 k-points) and 15 s (bands at 40 k-points) on 4 vCPUs (AMD EPYC).", "r²SCAN+SOC single point with band energies (10 atoms, 4×4×4 k-mesh, with a search for the band edges over many further k-points): 13 s on 16 vCPUs (AMD EPYC).", "Together these used 6.5 vCPU-minutes."]}}